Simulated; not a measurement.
{"material": "amorphous SiO₂/largely crystalline HfO₂ with an oxide layer of 50% Lu and 50% Mg", "family": "dipole layers between amorphous silica and largely crystalline hafnia", "design": {"dopant": "Mg", "codopant": "Lu", "share": 50}, "added_cations_1e14_per_cm2": {"Lu": 3.63, "Mg": 3.63}, "method": "Learned potentials made this structure. NEP89 quenched the two films, and PET-MAD relaxed them, and then, with every mass set to 25 u, melted the middle of the stack at 5000 K, held it at 3200 K for 4.5 ps, cooled it to 1400 K in 9 ps and then to 100 K, and relaxed it. r²SCAN at 500 eV (PAW, Γ point, dipole correction) then relaxed it for up to 12 steps, towards 0.12 eV/Å. Atoms tagged 0 stayed where the potentials put them, and those tagged 2 moved as one body. The undoped stacks' and crystalline oxides' values were calculated beforehand in the DFT code, with the same PAW files. A threshold shift is the vacuum step of a blank, which is the same stack with a layer of HfO₂, less this stack's.", "check_against_measurements": "This method missed its check: for six elements, differences between mean shifts were 0.32 V off, where 0.25 was allowed and predicting no change gives 0.44. That supports a large change's direction, and not its size. The other quantities are unchecked. No measured shift was compared for Lu.", "limits": "There is no silicon channel, gate metal or fixed charge, and the layer was put at the interface by hand. The potentials have no explicit long-range electrostatics. PET-MAD's energies favour large dipoles more than r²SCAN's do, so it probably exaggerates differences between layers. The slab's free faces can set its gap. The melt's height is fixed by an assumed volume for each oxide, which the added thickness mostly repeats.", "note": "This is one small glass. Its step scatters from glass to glass by 0.6 to 1.2 V, depending on the layer, so only the mean of many is a prediction. A state's shares are as the DFT code divides it among the atoms, and another division would give other shares.", "zero_of_the_shifts": "The blank only adds HfO₂ to HfO₂, which should shift nothing, yet its vacuum step lies 0.26 ± 0.05 V from that of the stack with no layer, for an unknown cause. So the zero of these shifts is unsure by about that much, and those from the blank were mostly more negative than the measured ones.", "threshold_shift_of_all_cells_V": {"mean": -0.289, "standard_error": 0.077, "cells": 128, "mean_from_the_stack_with_no_layer": -0.025}, "r2SCAN": {"vacuum_step_hafnia_less_silica_eV": -1.85, "slab_gap_eV": 3.72, "highest_filled_state_shares": {"O": 0.95, "Si": 0.03, "Hf": 0.0, "Mg": 0.02, "Lu": 0.0}, "lowest_empty_state_shares": {"O": 0.42, "Si": 0.0, "Hf": 0.57, "Mg": 0.0, "Lu": 0.0}, "threshold_shift_V": 0.833, "largest_force_left_eV_per_angstrom": 0.099, "dopants": {"Lu": {"effective_coordination_number": 5.13, "oxygen_bond_angstrom": 2.18, "share_of_its_oxygens_on_Si": 0.65, "share_of_its_oxygens_on_Hf": 0.45}, "Mg": {"effective_coordination_number": 3.97, "oxygen_bond_angstrom": 2.004, "share_of_its_oxygens_on_Si": 0.93, "share_of_its_oxygens_on_Hf": 0.33}}, "Si_O_Si_bridges": 37, "oxygens_on_one_Si": 22, "O_O_bonds": 0}, "structure_from_the_learned_potentials": {"cell_angstrom": [10.5, 10.5, 29.0], "elements": "O Si O O O Si Si Si Si O O Si O O O O Si O O O O O O Si O Si O O O O O Si O O O O Si O O Si O O Si O Si Si O O O Si Si Si Si O Si Si O Si O O O Si Si O O O O O O O O O O Hf O O O Hf Hf Hf O O O Hf O O O O Hf Hf Hf Hf O Hf Hf O O O O O Hf Hf O O O Hf Hf Hf O O O O O O O Hf O O O O O O O Hf O O Hf Hf Hf O O Hf O O O O Hf O O O O O O Hf O O O O O Mg O Lu O Lu Mg Lu Mg Lu O O Mg O", "tags": "100111011111110000011000110101110111101010111000010100011101000001110001222211122121211111112122112221212221222211121112211212122111221122112212111111111111111111", "positions_angstrom": [[3.425, 8.851, 11.842], [4.524, 10.298, 6.024], [1.972, 4.996, 6.57], [3.072, 10.477, 9.87], [9.549, 8.641, 17.375], [6.045, 3.905, 16.313], [3.104, 3.962, 7.14], [1.007, 0.152, 13.674], [5.065, 8.955, 11.608], [1.132, 8.74, 10.253], [5.663, 7.485, 12.034], [9.827, 7.016, 12.391], [2.663, 4.062, 13.536], [3.876, 3.535, 11.123], [4.598, 0.019, 7.662], [3.506, 0.895, 5.361], [0.924, 6.164, 7.035], [7.426, 4.479, 6.417], [9.435, 8.549, 8.734], [9.749, 5.53, 13.052], [7.792, 1.383, 12.624], [1.912, 10.171, 6.965], [0.801, 6.593, 8.604], [9.848, 1.529, 6.368], [8.6, 7.911, 12.82], [5.446, 6.038, 11.378], [3.828, 8.836, 5.8], [7.561, 3.072, 10.61], [4.62, 3.964, 6.473], [7.691, 3.818, 13.157], [6.658, 8.539, 17.375], [0.068, 7.704, 9.552], [3.237, 8.404, 8.318], [4.753, 2.63, 13.583], [5.844, 9.976, 12.505], [7.814, 7.085, 15.501], [2.267, 9.621, 10.996], [7.57, 10.186, 7.617], [4.151, 6.036, 10.431], [2.565, 8.672, 6.844], [9.908, 2.697, 11.843], [9.697, 3.078, 6.775], [4.044, 3.788, 12.727], [1.499, 0.143, 12.026], [6.774, 8.314, 15.793], [2.15, 1.126, 6.244], [9.974, 0.565, 7.681], [9.91, 5.659, 6.651], [6.497, 2.114, 7.004], [3.174, 4.738, 10.191], [7.138, 0.727, 6.434], [8.281, 2.819, 12.042], [8.919, 4.444, 7.123], [8.658, 4.427, 8.741], [4.135, 9.626, 8.947], [7.313, 4.344, 9.668], [5.275, 9.121, 9.972], [1.353, 7.714, 14.433], [6.092, 4.233, 8.619], [5.268, 8.067, 15.253], [2.488, 2.455, 7.14], [8.942, 10.105, 8.499], [6.124, 3.7, 7.076], [1.508, 7.546, 6.361], [8.492, 1.073, 5.589], [6.817, 5.542, 10.679], [8.909, 0.165, 10.008], [9.909, 6.883, 10.775], [3.309, 4.565, 8.605], [6.03, 0.002, 5.488], [0.724, 1.404, 5.511], [1.7, 4.865, 10.78], [3.556, 2.667, 21.821], [5.306, 3.784, 22.103], [0.059, 5.194, 21.621], [5.299, 5.155, 23.572], [1.858, 3.95, 19.988], [6.939, 8.238, 19.291], [6.982, 5.035, 19.444], [7.059, 1.201, 23.212], [7.057, 10.444, 21.63], [2.26, 10.287, 17.386], [1.805, 10.404, 23.584], [6.588, 1.432, 19.773], [7.054, 7.918, 21.813], [5.047, 9.018, 20.011], [2.266, 1.452, 19.371], [1.617, 9.38, 14.6], [3.461, 9.09, 15.996], [3.382, 10.268, 19.214], [0.152, 4.775, 19.493], [0.952, 1.408, 17.765], [3.544, 5.195, 21.621], [8.765, 3.111, 16.947], [8.81, 3.782, 22.106], [8.803, 5.157, 23.573], [7.472, 9.721, 15.303], [5.51, 3.569, 19.911], [8.812, 10.405, 23.582], [5.307, 10.405, 23.586], [5.304, 9.035, 22.113], [3.512, 3.244, 18.714], [3.553, 10.443, 21.629], [2.339, 2.744, 17.115], [0.059, 2.668, 21.823], [3.55, 6.446, 23.206], [1.807, 3.785, 22.109], [0.024, 8.723, 19.147], [0.058, 10.445, 21.625], [0.052, 7.919, 21.816], [5.31, 2.348, 23.632], [1.799, 7.598, 23.636], [8.75, 4.176, 20.021], [9.185, 4.825, 15.985], [4.193, 0.256, 15.484], [3.558, 1.198, 23.212], [0.258, 6.547, 18.552], [3.499, 5.337, 18.591], [0.826, 7.537, 12.919], [1.809, 2.347, 23.639], [5.304, 7.595, 23.634], [2.88, 7.294, 14.81], [1.563, 1.475, 14.342], [7.051, 6.448, 23.202], [7.037, 2.7, 15.726], [7.049, 5.194, 21.617], [9.39, 6.691, 16.819], [8.804, 9.036, 22.109], [0.058, 1.196, 23.213], [10.419, 3.328, 18.139], [8.042, 6.546, 18.576], [3.747, 7.038, 19.456], [7.06, 2.668, 21.818], [8.8, 7.597, 23.633], [0.342, 7.131, 15.515], [4.781, 1.257, 18.979], [1.802, 9.036, 22.109], [3.552, 7.918, 21.822], [3.744, 8.314, 17.902], [1.995, 8.749, 19.925], [1.803, 5.156, 23.583], [8.808, 2.348, 23.639], [8.815, 8.584, 20.088], [0.052, 6.449, 23.206], [9.747, 1.449, 16.43], [6.986, 4.366, 17.562], [9.951, 10.481, 13.346], [4.671, 3.296, 16.861], [7.812, 2.028, 18.397], [4.638, 6.356, 14.478], [5.915, 5.06, 15.218], [3.354, 2.164, 15.264], [10.227, 0.131, 18.749], [0.785, 4.193, 12.465], [10.005, 0.736, 11.426], [7.841, 9.808, 13.197], [8.049, 5.334, 14.335], [8.408, 10.455, 17.28], [7.199, 10.245, 19.04], [4.956, 5.206, 12.747], [6.599, 2.294, 13.887], [5.672, 6.587, 19.688]]}, "structure_after_r2SCAN": {"cell_angstrom": [10.5, 10.5, 29.0], "elements": "O Si O O O Si Si Si Si O O Si O O O O Si O O O O O O Si O Si O O O O O Si O O O O Si O O Si O O Si O Si Si O O O Si Si Si Si O Si Si O Si O O O Si Si O O O O O O O O O O Hf O O O Hf Hf Hf O O O Hf O O O O Hf Hf Hf Hf O Hf Hf O O O O O Hf Hf O O O Hf Hf Hf O O O O O O O Hf O O O O O O O Hf O O Hf Hf Hf O O Hf O O O O Hf O O O O O O Hf O O O O O Mg O Lu O Lu Mg Lu Mg Lu O O Mg O", "tags": "100111011111110000011000110101110111101010111000010100011101000001110001222211122121211111112122112221212221222211121112211212122111221122112212111111111111111111", "positions_angstrom": [[3.399, 8.851, 11.824], [4.524, 10.298, 6.024], [1.972, 4.996, 6.57], [3.066, 10.486, 9.85], [9.443, 8.658, 17.269], [5.971, 3.904, 16.214], [3.104, 3.962, 7.14], [0.976, 0.174, 13.595], [5.034, 8.962, 11.597], [1.113, 8.752, 10.241], [5.636, 7.497, 12.032], [9.814, 6.963, 12.342], [2.732, 4.07, 13.545], [3.862, 3.539, 11.084], [4.598, 0.019, 7.662], [3.506, 0.895, 5.361], [0.924, 6.164, 7.035], [7.426, 4.479, 6.417], [9.435, 8.549, 8.734], [9.766, 5.484, 13.012], [7.809, 1.36, 12.547], [1.912, 10.171, 6.965], [0.801, 6.593, 8.604], [9.848, 1.529, 6.368], [8.551, 7.804, 12.794], [5.452, 6.062, 11.338], [3.828, 8.836, 5.8], [7.529, 3.088, 10.596], [4.62, 3.964, 6.473], [7.68, 3.777, 13.145], [6.593, 8.623, 17.234], [0.064, 7.702, 9.539], [3.237, 8.404, 8.318], [4.759, 2.596, 13.504], [5.81, 10.004, 12.472], [7.74, 7.1, 15.417], [2.258, 9.627, 10.966], [7.57, 10.186, 7.617], [4.144, 6.058, 10.411], [2.565, 8.672, 6.844], [9.899, 2.708, 11.781], [9.697, 3.078, 6.775], [4.084, 3.785, 12.677], [1.518, 0.185, 11.977], [6.716, 8.347, 15.658], [2.15, 1.126, 6.244], [9.974, 0.565, 7.681], [9.91, 5.659, 6.651], [6.497, 2.114, 7.004], [3.164, 4.761, 10.182], [7.138, 0.727, 6.434], [8.273, 2.814, 12.007], [8.919, 4.444, 7.123], [8.658, 4.427, 8.741], [4.135, 9.626, 8.947], [7.312, 4.361, 9.656], [5.266, 9.107, 9.967], [1.314, 7.73, 14.358], [6.092, 4.233, 8.619], [5.21, 8.1, 15.129], [2.488, 2.455, 7.14], [8.942, 10.105, 8.499], [6.124, 3.7, 7.076], [1.508, 7.546, 6.361], [8.492, 1.073, 5.589], [6.834, 5.587, 10.644], [8.885, 0.152, 10.008], [9.886, 6.864, 10.733], [3.309, 4.565, 8.605], [6.03, 0.002, 5.488], [0.724, 1.404, 5.511], [1.702, 4.893, 10.809], [3.434, 2.656, 21.701], [5.184, 3.773, 21.982], [-0.063, 5.183, 21.5], [5.177, 5.144, 23.451], [1.737, 3.953, 19.878], [6.828, 8.254, 19.151], [6.864, 5.058, 19.325], [6.937, 1.19, 23.092], [6.934, 10.433, 21.51], [2.168, 10.292, 17.264], [1.683, 10.394, 23.464], [6.496, 1.45, 19.645], [6.931, 7.907, 21.693], [4.935, 9.026, 19.894], [2.161, 1.46, 19.254], [1.586, 9.404, 14.514], [3.414, 9.134, 15.873], [3.286, 10.279, 19.086], [0.035, 4.768, 19.378], [0.858, 1.405, 17.643], [3.422, 5.184, 21.501], [8.689, 3.114, 16.834], [8.688, 3.772, 21.985], [8.681, 5.146, 23.452], [7.433, 9.733, 15.14], [5.392, 3.578, 19.794], [8.689, 10.394, 23.462], [5.184, 10.394, 23.465], [5.182, 9.024, 21.992], [3.403, 3.258, 18.608], [3.431, 10.432, 21.508], [2.237, 2.762, 17.009], [-0.064, 2.657, 21.703], [3.428, 6.435, 23.086], [1.684, 3.774, 21.989], [-0.089, 8.738, 19.037], [-0.064, 10.434, 21.504], [-0.07, 7.908, 21.696], [5.188, 2.337, 23.512], [1.676, 7.587, 23.516], [8.631, 4.182, 19.908], [9.11, 4.842, 15.899], [4.127, 0.314, 15.409], [3.435, 1.187, 23.092], [0.136, 6.555, 18.464], [3.374, 5.353, 18.489], [0.795, 7.538, 12.847], [1.687, 2.336, 23.519], [5.182, 7.584, 23.514], [2.832, 7.305, 14.73], [1.474, 1.527, 14.257], [6.929, 6.437, 23.081], [6.944, 2.678, 15.653], [6.927, 5.183, 21.496], [9.315, 6.709, 16.714], [8.682, 9.025, 21.988], [-0.064, 1.186, 23.092], [10.317, 3.31, 18.046], [7.912, 6.563, 18.447], [3.63, 7.064, 19.316], [6.938, 2.658, 21.698], [8.678, 7.587, 23.513], [0.291, 7.167, 15.436], [4.682, 1.259, 18.859], [1.68, 9.025, 21.989], [3.43, 7.908, 21.702], [3.679, 8.339, 17.771], [1.892, 8.746, 19.801], [1.681, 5.145, 23.462], [8.685, 2.337, 23.519], [8.699, 8.584, 19.968], [-0.07, 6.439, 23.086], [9.66, 1.459, 16.297], [6.907, 4.356, 17.468], [9.941, 10.441, 13.236], [4.583, 3.323, 16.764], [7.725, 2.03, 18.282], [4.582, 6.369, 14.39], [5.859, 5.083, 15.145], [3.288, 2.231, 15.165], [10.123, 0.143, 18.634], [0.815, 4.136, 12.493], [10.027, 0.772, 11.349], [7.854, 9.763, 13.033], [8.003, 5.358, 14.236], [8.292, 10.476, 17.162], [7.095, 10.261, 18.943], [4.99, 5.192, 12.686], [6.581, 2.191, 13.822], [5.551, 6.605, 19.565]]}, "run_times": ["melt and quench of 2 cells with the learned potential PET-MAD, 64 runs (162 atoms): 2,270 to 4,951 s each on 4 vCPUs (AMD EPYC, Intel Xeon).", "r²SCAN relaxation, 128 runs (162 atoms): 87 to 965 s each on 16 vCPUs (AMD EPYC, Intel Xeon).", "HSE06 single point, 4 runs (162 atoms): 624 to 1,263 s each on 16 vCPUs (AMD EPYC, Intel Xeon)."]}